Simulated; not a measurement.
{"formula": "Pb2MnO4", "space_group": "P-42_1c", "property": "the gap and the moments in a hybrid functional", "method": {"name": "a hybrid functional, starting from the crystal as relaxed in r²SCAN+U (U = 1.7 eV on Mn)", "program": "dft", "settings": {"hybrid": "r2SCANh"}, "run_in": "r²SCANh", "as_run": ["The DFT code calculated the crystal as relaxed in r²SCAN+U, with no atom moved and in its magnetic order, in r²SCANh, which has 10% exact exchange at every range, with the rest of exchange and correlation from r²SCAN."], "in_general": "Bands and any moments are made self-consistent in the hybrid from the ground state's magnetic order, with atoms held and without spin–orbit coupling. The less a crystal screens, the more exact exchange it needs. In our tests against 125 nonmagnetic solids' measured gaps, HSE06 was mostly nearer where PBE0 gave under 5 eV, which averaged 0.5 too wide. PBE0 was nearer above. Beyond 6.5 eV both fell short. The DFT code gives the levels and the moments, and our own scripts find the band edges among them.", "caveats": ["Spin–orbit coupling, which is left out, may narrow this gap. In our tests on 186 insulators with lead, pooled over methods from PBE and r²SCAN to hybrids and G₀W₀, it took 0.3 eV off the gap in the median, and up to 1.4."]}, "notes": ["The DFT code calculated the crystal as relaxed in r²SCAN+U, with no atom moved and in its magnetic order, in r²SCANh, which has 10% exact exchange at every range, with the rest of exchange and correlation from r²SCAN."], "structure": {"cell": {"a": 12.909, "c": 5.135}, "sites": [["Pb", "8e", 0.0015, 0.3292, 0.2052], ["Pb", "8e", 0.0771, 0.124, 0.7551], ["Mn", "8e", 0.1969, 0.7735, 0.7629], ["O", "8e", 0.0614, 0.7746, 0.9006], ["O", "8e", 0.0862, 0.1889, 0.3444], ["O", "8e", 0.1443, 0.7228, 0.4357], ["O", "8e", 0.1733, 0.2579, 0.9227]], "relaxed_in": "r²SCAN+U (U = 1.7 eV on Mn)", "starting_structure": "a measured one from the Crystallography Open Database"}, "values": {"band_gap_by_r²SCANh_in_eV": 2.42}, "notes_on_the_results": {"notes": ["Band gap (r²SCANh): 2.42 eV, indirect. The least direct gap is 2.61 eV. That is in the zone of the magnetic cell, which is twice as large as the crystal's primitive cell and folds its bands. Spin–orbit coupling, which is left out, may narrow this gap. In our tests on 186 insulators with lead, pooled over methods from PBE and r²SCAN to hybrids and G₀W₀, it took 0.3 eV off the gap in the median, and up to 1.4. r²SCAN+U's own gap is 1.68 eV, and its least direct gap is 1.83 eV.", "Moments in r²SCANh: Mn 2.58 (2.61 before) μB, with a net moment of 0.00 μB per formula unit."]}, "run_times": {"this_calculation": ["r²SCANh single point with band energies (112 atoms, 4 k-points, bands at 2 k-points, spin-polarised): 12 min on 32 vCPUs (Intel Xeon)."]}}